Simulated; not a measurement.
{"formula": "SrCu2SnSe4", "space_group": "I222", "property": "band gap", "method": {"name": "HSE06, without phonons or spin–orbit coupling, but for the values that name the coupling", "program": "dft", "known_error": "In our tests on 80 compounds of Cu or Ag, HSE06 missed the measured gap by 0.35 eV on average, and was usually too narrow."}, "notes": ["The change that spin–orbit coupling makes to the gap is from HSE06 made self-consistent with it.", "Coordinates of k are in the reciprocal axes of the conventional cell."], "structure": {"cell": {"a": 6.676, "b": 7.418, "c": 8.048}, "sites": [["Sr", "2a", 0, 0, 0], ["Cu", "4j", 0, 0.5, 0.1625], ["Sn", "2c", 0, 0, 0.5], ["Se", "8k", 0.2273, 0.1907, 0.3167]], "relaxed_in": "r²SCAN+rVV10", "starting_structure": "a calculated one from the Alexandria database"}, "values": {"band_gap_eV": 1.08, "gap_type": "direct", "valence_top_at": "zone-boundary point k = (0, 0, 1)", "conduction_bottom_at": "zone-boundary point k = (0, 0, 1)", "least_direct_gap_eV": 1.08, "band_gap_with_spin_orbit_eV": 1.09, "least_direct_gap_with_spin_orbit_eV": 1.09}, "ground_state": {"method": "r²SCAN+rVV10", "program": "dft", "energy_above_hull_meV_per_atom": 80, "band_gap_eV": 0.38, "band_gap_with_spin_orbit_eV": 0.39, "magnetic_order": "none"}, "run_times": {"this_property": ["HSE06 single point with band energies, 2 runs (8 atoms): 16 s (3×3×3 k-mesh, bands at 1 k-point) and 40 s (96 k-points, bands at 2 k-points) on 16 vCPUs (AMD EPYC).", "HSE06+SOC single point with band energies (8 atoms, 3×3×3 k-mesh, bands at 1 k-point): 78 s on 16 vCPUs (AMD EPYC).", "Together these used 36 vCPU-minutes."]}}